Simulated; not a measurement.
{"formula": "Pd(IO3)2", "space_group": "Pbca", "property": "an insulator's gap by GW with its levels iterated, and r²SCAN's screening held", "method": {"name": "evGW₀, starting from the crystal as relaxed in r²SCAN+rVV10", "program": "VASP 6.6.1; our DFT code", "as_run": ["evGW₀, by VASP on top of our DFT code's G₀W₀, on the structure that r²SCAN+rVV10 relaxed in our DFT code, without spin–orbit coupling or phonons. The levels in G are iterated, while the orbitals and the screening stay r²SCAN's."], "by_quantity": ["band gap, least direct gap: evGW₀"], "in_general": "The quasiparticle levels are put back into the Green's function until they reproduce themselves, while the orbitals and the screening stay r²SCAN's. That suits s and p semiconductors, and fails where r²SCAN's bands are poor. Spin–orbit coupling and phonons are left out. On nine simple solids it missed measured gaps, with phonons' effect removed, by 0.1 eV on average and 0.4 at worst. Our DFT code calculates the first step and VASP the further cycles. Our own scripts extrapolate the first step in plane waves and k-points, add the cycles' change, and interpolate onto denser bands."}, "notes": ["evGW₀, by VASP on top of our DFT code's G₀W₀, on the structure that r²SCAN+rVV10 relaxed in our DFT code, without spin–orbit coupling or phonons. The levels in G are iterated, while the orbitals and the screening stay r²SCAN's."], "structure": {"cell": {"a": 5.858, "b": 5.947, "c": 14.876}, "sites": [["Pd", "4a", 0, 0, 0], ["I", "8c", 0.0355, 0.076, 0.3482], ["O", "8c", 0.1178, 0.6764, 0.6054], ["O", "8c", 0.1849, -0.0138, 0.4495], ["O", "8c", 0.2429, 0.7216, 0.2853]], "relaxed_in": "r²SCAN+rVV10", "starting_structure": "a measured one from the Crystallography Open Database"}, "values": {"band_gap_by_evGW₀_in_eV": 3.17, "least_direct_gap_by_evGW₀_in_eV": 3.28}, "notes_on_the_results": {"notes": ["Band gap by evGW₀: 3.17 eV, indirect, from the zone-boundary point k = (0.5, 0.5, 0.5) to a point near k = (0, 0.25, 0). The least direct gap is 3.28 eV, at a point near k = (0, 0.22, 0). Here k is in the reciprocal axes of the conventional cell.", "Between the two edge states r²SCAN gives a gap of 1.38 eV, one step of GW from it gives 2.79 and evGW₀ gives 3.17.", "One step keeps only the share Z of the correction, 0.72 at the top and 0.75 at the bottom, and iterating the levels restores part of the rest.", "Convergence: the first step is our DFT code's, extrapolated in its k-mesh and basis, with a remainder that is fitted to higher cutoffs in small cells. What the cycles add to it is VASP's, on 4 k-points with the screening cut off at 100 eV. The numerical error is about ±0.10 eV, its largest part from the first step's extrapolations.", "Spin–orbit coupling narrows r²SCAN's gap by 0.04 eV, which isn't included."], "on_the_method": {"caveats": ["The numerical error is about ±0.10 eV, its largest part from the first step's extrapolations."], "uncertainty_of_the_calculation": {"band gap": "0.1 eV"}}}, "run_times": {"this_calculation": ["Our DFT code, G₀W₀@r²SCAN quasiparticle energies with their ground state, 3 runs (36 atoms): from 80 s (2 k-points, 1,353 bands, 100 eV screening cutoff) to 2.2 min (2 k-points, 1,442 bands, 105 eV screening cutoff) on 4 vCPUs (Intel Xeon), summing to 5.5 min.", "Our DFT code, G₀W₀@r²SCAN quasiparticle energies with their ground state, 2 runs (36 atoms): 46 s (16 k-points, 1,353 bands, 100 eV screening cutoff) and 2.6 min (2 k-points, 5,110 bands, 260 eV screening cutoff) on 60 vCPUs (AMD EPYC).", "Our DFT code, G₀W₀@r²SCAN quasiparticle energies with their ground state (36 atoms, 2 k-points, 2,670 bands, 165 eV screening cutoff): 71 s on 16 vCPUs (AMD EPYC).", "Our DFT code, r²SCAN+rVV10 single point with band energies (36 atoms, 18 k-points, bands at 5 k-points): 13 s on 16 vCPUs (Intel Xeon).", "Our DFT code, r²SCAN single point (36 atoms, 18 k-points): 19 s on 4 vCPUs (AMD EPYC).", "Our DFT code, r²SCAN single point (36 atoms, 80 k-points): 33 s on 16 vCPUs (Intel Xeon).", "Our DFT code, r²SCAN single point with band energies, 3 runs (36 atoms, 18 k-points): from 10 s (bands at 10 k-points) to 27 s (bands at 50 k-points) on 16 vCPUs, summing to 51 s.", "Our DFT code, r²SCAN+SOC single point with band energies (36 atoms, 18 k-points, with a search for the band edges over many further k-points): 55 s on 16 vCPUs (AMD EPYC)."]}}